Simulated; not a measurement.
{"formula": "Tl2PbBr4", "space_group": "Pbam", "property": "refractive index and optical absorption", "method": {"name": "r²SCAN+rVV10 by independent particles, moved to HSE06's gap, without excitons, local fields, phonons or spin–orbit coupling", "program": "dft", "known_error": "In our tests on 54 crystals with direct gaps over 1.2 eV, it missed the refractive index measured below the gap by 3% on average, while Abbe numbers were about a quarter too high, and absorption near the edge was often only half the measured."}, "notes": ["If p, d or f levels of Tl and Pb form a band edge, spin–orbit coupling mixes them, which can brighten a weak or forbidden transition, though not one that parity forbids, and can shrink the spread between polarisations.", "The onsets share the error of HSE06's gap. In our tests on ten halides of Tl or Pb, HSE06 without spin–orbit coupling missed the measured gap by 0.3 eV on average, either way.", "If this is a halide perovskite, its gap with the coupling is far too narrow: in our tests by 0.5 eV with germanium, and in static cubic cells by 1.1 to 2.1 with tin and 1.5 with lead.", "The remaining notes are on the crystal's structure and ground state.", "Without spin–orbit coupling, the gap in r²SCAN+rVV10 of a halide of Tl or Pb is typically about 10% too narrow.", "With spin–orbit coupling a gap in r²SCAN+rVV10 is usually too narrow, so it needn't be nearer the real one than the gap without."], "caution": "Some of these results are doubtful; see the notes after them.", "structure": {"cell": {"a": 8.361, "b": 13.059, "c": 4.563}, "sites": [["Tl", "4g", 0.089, 0.3193, 0], ["Pb", "2b", 0, 0, 0.5], ["Br", "4g", 0.2265, 0.0582, 0], ["Br", "4h", 0.1349, 0.7878, 0.5]], "relaxed_in": "r²SCAN+rVV10", "starting_structure": "a guess, made by putting other elements into another crystal's structure, and relaxing or resizing it with learned potentials"}, "values": {"refractive_index_at_long_wavelengths": 2.18, "electronic_permittivity": 4.77, "refractive_index_at_589_nm": 2.3, "refractive_index_at_589_nm_by_polarisation": {"along a": 2.33, "along b": 2.25, "along c": 2.31}, "birefringence_at_long_wavelengths": 0.061, "birefringence_at_589_nm": 0.075, "abbe_number": 14, "onset_of_direct_absorption_at_1_per_μm_eV": 3.58, "onset_above_band_gap_eV": 0.28, "onset_of_direct_absorption_at_10_per_μm_eV": 4.04, "direct_absorption_at_589_nm_per_μm": 0, "efficiency_of_an_ideal_solar_cell_0.5_μm_thick_by_direct_absorption_percent": 1.0}, "ground_state": {"method": "r²SCAN+rVV10", "program": "dft", "energy_above_hull_meV_per_atom": 27, "magnetic_order": "none"}, "notes_on_the_results": {"notes": ["Every transition is moved up by 0.38 eV, which makes the least direct gap 3.45 eV, as in HSE06. The band gap in HSE06 is 3.30 eV, and without phonons nothing is absorbed between the two.", "The transition across r²SCAN+rVV10's least direct gap, at Γ, is weak: its Kane energy 2|p|²/m is 0.85 eV, as a mean over polarisations (2.5 along a, 0.00 along b and 0.00 along c). The first transition at that point whose mean Kane energy is 1 eV or more lies 1.00 eV higher.", "Some polarisation reaches 1 per μm at 3.49 eV, and at 3.65 eV all of them do, a spread of 0.16 eV. By axis, it is first reached at 3.49 eV along a, 3.59 eV along b and 3.65 eV along c.", "Up to 10 eV, the mean ε₂, smoothed by 0.1 eV, has a peak of 10 at 5.6 eV.", "Spin–orbit coupling, which is left out, narrows the least direct gap by 0.50 eV, and may move the onsets by as much. A solar cell's efficiency could be far from this one."]}, "run_times": {"this_property": ["HSE06 single point with band energies (14 atoms, 30 k-points, bands at 5 k-points): 57 s on 32 vCPUs (Intel Xeon).", "r²SCAN+rVV10 single point with independent-particle optics (14 atoms, 36 k-points, 18-point k-mesh for the optics, 153 bands, k·p interpolation between the k-points): 2.1 min on 4 vCPUs (Intel Xeon).", "r²SCAN+rVV10 single point with independent-particle optics (14 atoms, 36 k-points, 1 k-point for the optics, 34 empty bands): 58 s on 4 vCPUs (Intel Xeon).", "Together these used 43 vCPU-minutes."]}}